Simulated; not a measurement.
{"formula": "SrFe(AsO4)2", "space_group": "C2/m", "property": "magnetic ground state among collinear orders", "method": {"name": "r²SCAN+U (U = 2.5 eV on Fe)", "program": "dft", "known_error": "On oxides and halides with a U in our tests, it told rightly whether a magnet has a net moment or is an antiferromagnet in 158 of 184, missed measured ordered moments by 0.3 μB on average, and gave an order to 10 of 11 that really have none. Its competing phases and elements may have used one too. Put on one zero, their energies agreed within 0.13 meV per atom in nine of ten, but about one magnetic run in fifty ended in another state."}, "notes": ["The moments are spins alone, and a site's is that within a sphere whose radius is about 0.4 of its atom's shortest bond.", "A label such as O3 counts that element's sites, in the structure's order.", "In our tests on oxides, the gap in r²SCAN with a U missed measured ones by 0.5 eV on average, and was about as often too wide as too narrow."], "caution": "Some of these results are doubtful; see the notes after them.", "values": {"magnetic_order": "antiferromagnetic", "kind_of_order_is_decided_in_this_method": true, "net_moment_μB_per_formula_unit": 0.0, "site_moments_μB": {"Fe": [3.38, -3.38], "O3": [0.05, -0.05]}, "list_of_orders": [{"order": "the ground state's order (spins opposed in half of the Fe–Fe pairs at 4.79 Å and all at 7.48 Å)", "energy_meV_per_magnetic_atom": -10.0}, {"order": "spins opposed in half of the Fe–Fe pairs at 4.79 Å and none at 7.48 Å", "energy_meV_per_magnetic_atom": -10.0}, {"order": "spins opposed in all of the Fe–Fe pairs at 4.79 Å and all at 7.48 Å", "energy_meV_per_magnetic_atom": -3.1}, {"order": "spins opposed in all of the Fe–Fe pairs at 4.79 Å and none at 7.48 Å", "energy_meV_per_magnetic_atom": -2.8}, {"order": "parallel spins", "energy_meV_per_magnetic_atom": 0}]}, "structure": {"cell": {"a": 7.859, "b": 5.463, "c": 7.475, "beta": 95.24}, "sites": [["Sr", "2a", 0, 0, 0], ["Fe", "2c", 0, 0, 0.5], ["As", "4i", 0.3756, 0, 0.7147], ["O", "4i", 0.2323, 0, 0.5273], ["O", "4i", 0.3059, 0, 0.917], ["O", "8j", 0.0031, 0.2452, 0.3021]], "relaxed_in": "r²SCAN+U (U = 2.5 eV on Fe)", "starting_structure": "a guess, made by putting other elements into a structure that a learned potential had relaxed, and scaling its cell"}, "ground_state": {"method": "r²SCAN+U", "program": "dft", "energy_above_hull_meV_per_atom": 92}, "notes_on_the_results": {"notes": ["By their coarse meshes of k-points, the list's energies can be several meV off.", "Spins are opposed in half of the Fe–Fe pairs at 4.79 Å and in all at 5.46 Å. The spins form alternating (1 1 −1) layers, 3.9 Å apart.", "This is the lowest state found from seven collinear starts. The list's distances and energies, per Fe, are from rougher runs with fewer k-points, on the structure relaxed from parallel spins. With the full k-points, and relaxed only where that promised a gain, this state lies 10.0 meV per Fe below parallel spins. Relaxing this order promised next to no gain, so its structure is the one to which the parallel start relaxed. The list leaves out further states, from +0.2 up.", "The electrons with a U may settle in several states, and this is the lowest that a search found in this cell."]}}